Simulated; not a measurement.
{"formula": "Cu2ZrAl", "space_group": "Fm-3m", "property": "electron–phonon coupling and superconductivity", "method": {"name": "Harmonic phonons and their coupling to the electrons by linear response in r²SCAN, without spin–orbit coupling, and then the isotropic Eliashberg equations, with an assumed μ* of 0.13, the conventional value (arXiv:cond-mat/9604124), which we take at the phonons' root mean square energy", "program": "dft", "known_error": "In our tests on 39 superconductors it gave 0.3 to 5.5 times the measured transition temperature, and typically 1.3 times, on 20 its λ was typically 1.5 times the value inferred from experiment, and a few metals that hardly superconduct, or don't, got transitions of up to 12 K."}, "notes": ["The mesh of phonons stands for a supercell 13 Å wide. The electrons' smearing of 0.4 eV, with which the phonons were calculated, can hide a weak charge-density wave. For the sums over the Fermi surface, the phonons and their coupling were interpolated onto a much denser mesh.", "A transition temperature of zero means that none was found down to 0.1 K.", "Our own script gets the gap at 0 K, which is Δ and not 2Δ, from the isotropic transition by Mitrović's fit, the coherence length from that gap, and the penetration depth from λ and the plasma energy, as means over directions for a crystal without defects."], "caution": "Some of these results are doubtful; see the notes after them.", "structure": {"cell": {"a": 6.203}, "sites": [["Cu", "8c", 0.25, 0.25, 0.25], ["Zr", "4a", 0, 0, 0], ["Al", "4b", 0.5, 0.5, 0.5]], "relaxed_in": "r²SCAN", "starting_structure": "a calculated one from the Materials Project"}, "values": {"electron_phonon_coupling_lambda": 0.38, "lambda_by_the_element_that_moves": {"Cu": 0.22, "Zr": 0.11, "Al": 0.04}, "three_lowest_branches_share_of_lambda_percent": 61, "most_strongly_coupled_share_of_the_zone_that_gives_half_of_lambda_percent": 40, "superconducting_temperature_K": 0.14, "superconducting_temperature_at_other_mu_star_K": {"0.10": 0.36, "0.16": 0}, "superconducting_temperature_anisotropic_K": 0.15, "superconducting_temperature_by_mcmillans_formula_K": 0.16, "superconducting_temperature_by_allen_and_dynes_formula_K": 0.16, "superconducting_gap_meV": 0.021, "london_penetration_depth_nm": 42, "coherence_length_nm": 5500, "sommerfeld_coefficient_with_phonon_enhancement_mJ_per_K2_per_mol_of_formula_units": 4.0, "states_of_both_spins_at_fermi_level_per_eV_per_atom": 0.31, "plasma_energy_eV": 5.5, "root_mean_square_fermi_speed_1e6_m_per_s": 0.75, "coupling_weighted_logarithmic_mean_phonon_energy_meV": 13, "coupling_weighted_root_mean_square_phonon_energy_meV": 17, "lambda_times_mean_square_phonon_energy_meV2": 110, "phonon_energy_below_which_half_of_lambda_lies_meV": 11, "highest_phonon_energy_meV": 36}, "ground_state": {"method": "r²SCAN", "program": "dft", "energy_above_hull_meV_per_atom": 8, "magnetic_order": "none"}, "notes_on_the_results": {"notes": ["The anisotropic transition temperature is from equations that let the gap vary over the Fermi surface, and follow the density of states away from the Fermi level. At a quarter of that temperature, the middle 90% of the states at the Fermi level have gaps of 0.018 to 0.026 meV, a spread of 37% of their mean. With a transition under 1 K, that spread is unsure, and isn't among the values.", "With an eighth of the points on the mesh for the Fermi surface, λ comes out 1% higher, and the transition within 0.1 K. The full mesh's density of states is within 3% of the converged one. The phonons' own mesh wasn't refined. The phonons were calculated directly at none of the wavevectors that would double the primitive cell, so an instability there could be missed."]}, "run_times": {"this_property": ["r²SCAN single point (4 atoms, 6×6×6 k-mesh): 3 s on 4 vCPUs (Intel Xeon 6975P-C).", "r²SCAN relaxation, 2 runs (4 atoms): 3 s (9×9×9 k-mesh, 2 steps) and 6 s (15×15×15 k-mesh, 3 steps) on 4 vCPUs (Intel Xeon 6975P-C).", "r²SCAN DFPT electron–phonon coupling with its ground state, Boltzmann resistivity and Eliashberg equations (4 atoms, 9×9×9 k-mesh, 3×3×3 q-mesh, 22×22×22 fine k- and q-mesh): 7.6 min on 16 vCPUs (AMD EPYC).", "Together these used 2.0 vCPU-hours."]}}